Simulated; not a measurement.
{"formula": "Ge", "space_group": "Fd-3m", "property": "a dopant's or impurity's charge states, levels and formation energy", "of": {"defect": "interstitial Ni"}, "series": ["Guests between the atoms in Ge (Fd-3m)", "Ni between the atoms in different crystals"], "results": {"r²SCAN": {"method": {"name": "r²SCAN supercell at one k-point, searched from several starting structures in PBEsol, corrected for its size, and set against HSE06's band edges, with the energies of the states that are stable or nearly so from a larger supercell of 128 atoms at four k-points", "program": "VASP 6.6.1 for the supercells and the alignment of the band edges, and our DFT code for the host's permittivities, gap in HSE06 and competing phases, with our own scripts for the search, the relaxations and the size correction", "known_error": "As it's run here, against 10 measured levels of interstitials (all in Si or Ge), this method was 0.08 eV off on average, or 7% of the gap (18% at worst), where guessing mid-gap is 27% off. Any that it didn't find in the gap (2) count as at its edge. That passed our mark. For impurities of all sorts it missed our pass mark in Ge, since it lacked over a fifth of the levels and it often mistook the change from one guest to another: 29 levels were 24% of the gap off on average, and mostly too high. The tests of the method as it's run here weren't blind: the calculation, and our rules for which values count, were refined after results on those cases had been seen, though nothing was fitted to them. Formation energies were checked only for 8 interstitial 3d metals in Si, and were 0.43 eV (16%) from measured ones on average, and mostly too low.", "formation_energies": "They are VASP's, all raised by 0.01 eV, which is our DFT code's difference from it on single points at a charge of 0, each with its own elements. That is because VASP's PAW files here are lighter."}, "values": {"host_band_gap_in_HSE06_eV": 0.76, "stable_charges": [0], "further_charges_may_be_stable": true, "transition_levels": [], "formation_energy_with_fermi_level_at_valence_band_top_eV": {"+3": 2.98, "+2": 2.23, "+1": 2.09, "0": 1.98}, "formation_energy_with_fermi_level_in_mid_gap_eV": 1.98, "growth_for_these_energies": {"favours_the_defect": "most", "chemical_potentials_from_elements_at_0_K_eV": {"Ni": -0.52}, "in_equilibrium_with": ["solid NiGe from the Materials Project"]}}, "bader_charges": {"method": "Bader's partition of r²SCAN's density in our DFT code, on VASP's structures and spins, in units of e. They are usually much smaller than formal charges.", "by_the_cell's_charge": {"0": {"guest": -0.07, "nearest_neighbours": [{"element": "Ge", "count": 6, "mean_charge": -0.03, "in_the_perfect_crystal": 0.0}]}}}, "second_code": {"method": "Our DFT code repeated the stable states in r²SCAN as single points on VASP's structures and spins, with its own PAW files and its own energies of the elements. It then searched each for a lower electronic state, with the spin free and the atoms held. The structures, the band edges, any change in a larger supercell and any hydrogen-like estimate are taken from the first calculation, so those aren't checked.", "formation_energy_from_the_elements_in_mid_gap": {"VASP_eV": 1.45, "dft_eV": 1.46, "difference_as_percent": 0.3}, "search_by_charge": {"0": "It found no state more than 0.05 eV lower."}}}, "HSE06": {"method": {"name": "HSE06 supercell at one k-point, with the atoms relaxed from where r²SCAN left them after a search in PBEsol, and corrected for its size, with r²SCAN's changes of energy in a larger supercell of 128 atoms at four k-points", "program": "Our DFT code, after the semilocal runs in VASP 6.6.1, with our own scripts for the search, the relaxations and the size correction", "known_error": "As it's run here, against 9 measured levels of interstitials (all in Si or Ge), this method was 0.13 eV off on average, or 12% of the gap (28% at worst), where guessing mid-gap is 26% off. Any that it didn't find in the gap (2) count as at its edge. That missed our pass mark, since it lacked over a fifth of the levels. It gave no value for 1 more. For impurities of all sorts it missed our pass mark in Ge, since it lacked over a fifth of the levels and it often mistook the change from one guest to another: 30 levels were 24% of the gap off on average, and mostly too high. The tests of the method as it's run here weren't blind: the calculation, and our rules for which values count, were refined after results on those cases had been seen, though nothing was fitted to them."}, "values": {"host_band_gap_eV": 0.76, "stable_charges": [1, 0], "further_charges_may_be_stable": true, "transition_levels": [{"charges": "+1/0", "above_valence_band_eV": 0.07, "below_conduction_band_eV": 0.69}]}}, "DD-RSH-CAM": {"method": {"name": "DD-RSH-CAM supercell at one k-point, with the atoms relaxed from where r²SCAN left them after a search in PBEsol, and corrected for its size, with r²SCAN's changes of energy in a larger supercell of 128 atoms at four k-points", "program": "Our DFT code, after the semilocal runs in VASP 6.6.1, with our own scripts for the search, the relaxations and the size correction", "known_error": "As it's run here, against 9 measured levels of interstitials (all in Si or Ge), this method was 0.23 eV off on average, or 20% of the gap (54% at worst), and mostly too high, where guessing mid-gap is 26% off. Any that it didn't find in the gap (2) count as at its edge. That missed our pass mark, since it lacked over a fifth of the levels. It gave no value for 1 more. For impurities of all sorts it missed our pass mark in Ge, since it lacked over a fifth of the levels and it often mistook the change from one guest to another: 30 levels were 23% of the gap off on average, and mostly too high. The tests of the method as it's run here weren't blind: the calculation, and our rules for which values count, were refined after results on those cases had been seen, though nothing was fitted to them."}, "values": {"host_band_gap_eV": 0.71, "stable_charges": [1, 0], "further_charges_may_be_stable": true, "transition_levels": [{"charges": "+1/0", "above_valence_band_eV": null, "below_conduction_band_eV": null}]}}}, "agreement": "The functionals r²SCAN, HSE06 and DD-RSH-CAM disagree on whether this defect can turn positive (a donor level): in r²SCAN it is stable at a charge of 0; in HSE06 and DD-RSH-CAM at +1 and 0. A level counts here however deep it is, and needn't dope the crystal. Further charges may be stable in each. No level has a value in two of them. Levels that aren't settled in DD-RSH-CAM are left out of this comparison, and may differ more. These results aren't independent: the hybrids start from r²SCAN's structures and spins, or from each other's, and try no other charge, and r²SCAN takes HSE06's band edges.", "formation_energy_from_the_elements_in_mid_gap": {"about": "The guest comes from its element at 0 K, and any atom that it replaces returns to its own, so no compound limits their chemical potentials. The Fermi level is in the middle of HSE06's gap, and each method has its own lowest charge there. The elements have r²SCAN's structures and magnetic orders in each method, but for weak moments and moves worth under 0.05 eV, and any change that r²SCAN found in a larger supercell is added in each. Unless it's noted otherwise, the r²SCAN and rev-vdW-DF2 values are VASP's, shifted by our DFT code's difference from it on single points in r²SCAN. The HSE06 value comes from the same code and supercells as its levels, with no dispersion forces. The rev-vdW-DF2 value comes from single points in VASP on r²SCAN's structures and spins, at each charge within 0.5 eV of the lowest in r²SCAN. HSE06's and rev-vdW-DF2's formation energies haven't been checked against measurements. HSE06's value rests on elemental Ni, and a hybrid is poorly suited to a magnetic metal.", "r²SCAN": {"program": "VASP, shifted towards our DFT code", "charge": 0, "energy_eV": 1.46}, "HSE06": {"program": "our DFT code", "charge": 0, "energy_eV": 1.24, "by_charge_with_fermi_level_at_valence_band_top_eV": {"+1": 1.16, "0": 1.24}}, "rev-vdW-DF2": {"program": "VASP, shifted towards our DFT code", "charge": 0, "energy_eV": 1.38}, "agreement": {"on_the_sign": "they agree", "spread_eV": 0.22, "spread_as_percent_of_the_mean_size": 16}}, "explaining_quantities": {"about": "These are for the first supercell, and the charges that came out stable, except those whose energy is only an estimate. Each functional relaxes from the last one's structure, and stops once it's predicted to gain under 8 meV more (16 in r²SCAN, after its first step), so distances may be a few hundredths of an Å off its own minimum, or still the last one's. One k-point can split bonds that should be equal, by as much as 6% for a soft centre in a narrow gap, and so a splitting of that size doesn't show a real distortion. A guest's move off its site may be false too. Orbitals are Kohn–Sham ones at the supercell's one k-point, which misses the band edges, and count from that functional's own valence-band top with no correction for the cell's charge, so they aren't transition levels. The nearest atoms needn't all be bonded.", "host_band_edges_on_r²SCAN's_structure_with_the_mean_potentials_aligned": {"r²SCAN": {"valence_band_top_eV": 0.0, "conduction_band_bottom_eV": 0.39}, "HSE06": {"valence_band_top_eV": -0.14, "conduction_band_bottom_eV": 0.62}}, "host_static_permittivity_in_r²SCAN_principal_values": [17.6, 17.6, 17.6], "r²SCAN": {"moments_and_shares": "within VASP's atomic spheres", "by_charge": {"0": {"no_atom_moved_in_this_functional": true, "nearest_atoms_Å": {"Ge": [2.39, 2.39, 2.39, 2.42, 2.43, 2.43]}, "largest_move_of_a_host_atom_Å": 0.07, "the_cell's_moment_μB": 0, "highest_filled_orbital": {"eV": -0.11, "percent_on_the_guest": 16}, "lowest_empty_orbital": {"eV": 1.07, "percent_on_the_guest": 4}}}}, "HSE06": {"moments_and_shares": "Hirshfeld's and Voronoi's, in our DFT code", "by_charge": {"+1": {"nearest_atoms_Å": {"Ge": [2.4, 2.41, 2.43, 2.43, 2.43, 2.44]}, "largest_move_of_a_host_atom_Å": 0.09, "the_cell's_moment_μB": 1, "moment_on_the_guest_μB": 0.56, "highest_filled_orbital": {"eV": -0.2, "percent_on_the_guest": 3}, "lowest_empty_orbital": {"eV": 0.83, "percent_on_the_guest": 32}}, "0": {"no_atom_moved_in_this_functional": true, "nearest_atoms_Å": {"Ge": [2.39, 2.39, 2.39, 2.42, 2.43, 2.43]}, "largest_move_of_a_host_atom_Å": 0.07, "the_cell's_moment_μB": 0, "highest_filled_orbital": {"eV": -0.21, "percent_on_the_guest": 8}, "lowest_empty_orbital": {"eV": 1.39, "percent_on_the_guest": 5}}}}, "DD-RSH-CAM": {"moments_and_shares": "Hirshfeld's and Voronoi's, in our DFT code", "by_charge": {"+1": {"is_settled": false, "nearest_atoms_Å": {"Ge": [2.42, 2.43, 2.47, 2.47, 2.47, 2.48]}, "largest_move_of_a_host_atom_Å": 0.12, "the_cell's_moment_μB": 1, "moment_on_the_guest_μB": 0.89, "highest_filled_orbital": {"eV": -0.24, "percent_on_the_guest": 1}, "lowest_empty_orbital": {"eV": 1.18, "percent_on_the_guest": 8}}}}}, "structure": {"host": {"relaxed_in": "r²SCAN", "relaxed_by": "our DFT code", "origin_choice": 2, "cell": {"a": 5.676}, "sites": [["Ge", "8a", 0.125, 0.125, 0.125]], "starting_structure": "a measured one from the Crystallography Open Database"}, "defect_in_r²SCAN": {"supercell_vectors_Å": [[8.515, -8.515, 0.0], [8.515, 0.0, 8.515], [0.0, -8.515, 8.515]], "the_16_nearest_atoms_from_the_guest_by_charge_Å": {"0": [["Ge", -0.68, 0.67, 2.19], ["Ge", -2.14, -0.78, 0.71], ["Ge", 0.77, 2.15, 0.72], ["Ge", 0.77, -0.76, -2.17], ["Ge", 2.23, 0.67, -0.69], ["Ge", -0.67, -2.23, -0.7], ["Ge", -2.06, 2.06, -2.1], ["Ge", -0.65, 3.52, -0.7], ["Ge", -3.52, 0.65, -0.7], ["Ge", -0.66, 0.66, -3.55], ["Ge", 0.75, -0.75, 3.56], ["Ge", 2.16, -2.15, 2.12], ["Ge", 3.61, -0.76, 0.71], ["Ge", 0.75, -3.62, 0.71], ["Ge", -2.11, 2.11, 3.53], ["Ge", -3.51, -2.2, 2.17]]}}}, "notes": {"on all the methods": ["Charges from +4 to 0 were calculated, in a supercell of 54 atoms whose images lie 12.0 Å apart. There, at one mean-value k-point, away from Γ, VASP relaxed 57 defect structures with PBEsol, and then, with r²SCAN, the best at each charge that the defect held. A relaxation stops, often at its first step in the second functional, once it is predicted to gain under 4 meV more in the first or 8 meV in the second (16 after its first step), and that gain is counted. One that runs out of steps may have up to 50 meV left. The size correction (after Kumagai and Oba) uses a static permittivity of 17.6. Across a direct gap of only 0.35 eV that permittivity may be too large, and so the correction too small. Of the structures in PBEsol, 36 began from random places, at charges of +2, +1 and 0, and nine of these came to no usable end. Where PBEsol left other forms near the best there, the lowest few were relaxed in r²SCAN too. That stage, with its finds carried to nearby charges, lowered the first supercell's own state by 0.20 eV at 0. Since the first supercell's size can decide between close structures, one more of them, at a charge of 0, was relaxed in r²SCAN in a larger one too. No clearly lower state came of that.", "Only its likeliest places and some random ones were calculated, so a lower one may have been missed.", "A guest that takes a host atom's site, and leaves that atom between the others, can count as this defect too, but the search often misses such forms. The values aren't compared with those of the two as separate defects, which may cost less.", "Only the nearest neighbours are listed, so longer bonds may be left out.", "Every value leaves out spin–orbit coupling, which in r²SCAN narrows the host's gap by 0.09 eV (26%).", "The host was relaxed with its symmetry kept. On a coarser k-mesh that both codes took, VASP's gap with the supercell's PAW files differs from our DFT code's in HSE06 by −0.033 eV (−4.3%), and in DD-RSH-CAM by −0.028 eV (−4.0%).", "DD-RSH-CAM's share of exact exchange comes from the electronic permittivity in r²SCAN, and wasn't made self-consistent. Fitted to the screening in the random-phase approximation on r²SCAN's bands, its inverse range is 1.20 Å⁻¹.", "On r²SCAN's lattice Ge's conduction-band bottom lies at Γ in r²SCAN, and in HSE06 the valleys at Γ and L are level to within 0.01 eV. A shallow donor's estimate takes the mass at Γ, which is much lighter, so it is too shallow.", "The search can still miss a lower structure. In 91 settled defects of a random sample, twelve further random starting structures at each charge that they held lowered the least energy at some Fermi level by over 0.1 eV in 11, in r²SCAN's first supercell. The median of those falls was 0.4 eV (17% of the gap), and the largest 1.9 eV. Counting unstable charges too, 27 of 424 states fell by over 0.1 eV. This record's values include no such further random structures.", "At a charge of 0, the stage with random starts replaced the search's earlier state, for a gain of under 0.5 eV. That earlier state may not have gone on to any larger supercell or hybrid, where it could be the lower. ", "To scale any error here, 0.1 eV is 13% of this crystal's gap in HSE06. The tests and other runs of ours that the methods' notes cite mostly used earlier builds of the programs."], "on r²SCAN": ["Aligned by the mean electrostatic potential, HSE06's valence-band top lies 0.14 eV below r²SCAN's, and its conduction-band bottom 0.23 eV above r²SCAN's, whose gap is 0.39 eV with the supercell's settings. Unless it is said below, a deep level stays put while those edges move, so its depth changes by that edge's shift.", "With r²SCAN, VASP also relaxed the states that are stable or nearly so in a larger supercell, of 128 atoms whose images lie 16.1 Å apart, and corrected them likewise. That changed their energies by +0.08 eV at +2, +0.07 eV at +1 and +0.10 eV at 0. In that cell they and the perfect crystal were last relaxed with four k-points in place of one, which by itself changed their energies by up to 0.07 eV, except that a state with a trapped or a widely spread carrier kept one, and takes that change from a state without it. The results include those changes, while the structures are the first cell's. Any other charge takes the change of the nearest one that was repeated. Counting from the valence-band top, the first cell alone gave no level in the gap. A still larger cell might move the formation energy by up to as much again, either way.", "The defect is neutral at every Fermi level, with no level in the gap. No positive state was found to be stable in the gap (though the crossing (+1/0) lies only 0.10 eV inside the valence band).", "At a charge of 0, it has 6 Ge at 2.39 to 2.43 Å.", "From its element at 0 K, whatever else that would form, it costs 0.52 eV less.", "Where Ni has a partly filled d or f shell, its levels are less sure, since r²SCAN misplaces such a shell. No run was made at a negative charge, since the search stops where PBEsol shows no level of the defect's own for more electrons, so such a state isn't ruled out. At a charge of +1 the defect misses being stable only because an empty level with a wide orbital is taken to move with the valence-band top. If that level is really the defect's own, the defect may turn positive in the gap after all.", "With the Fermi level at the valence-band top, the formation energy is 4.29 eV at a charge of +4. By these runs that charge is never stable, and in a larger cell the defect may not keep it.", "At a charge of +3, +2 and +1, where it isn't stable, the last carriers may be the band's own, which only so small a cell holds near the defect.", "The chemical potentials rest on energies at 0 K in r²SCAN, by our DFT code, of the elements, the host and any competing phases, each relaxed within its symmetry and searched for lower magnetic states in small cells. Those phases were picked from lists of known and predicted crystals by earlier calculations and learned potentials' estimates, so one may have been missed. Unmeasured cells that seem to be only the host with a little of the guest weren't counted."], "on HSE06": ["Our DFT code then relaxed the perfect cell and six of the defect's structures in HSE06, on the same lattice. The perfect cell's atoms hardly moved. The valence-band top is the perfect cell's highest level, moved by HSE06's step from its k-point to the true top, and the gap of 0.8 eV is HSE06's by our DFT code.", "At each structure's end our DFT code searched for a lower electronic state, with the net spin free. The atoms were held in that search, so it can miss a state that is lower only once they have moved. At a charge of +4 it found a state 0.04 eV lower, with a net moment of 0.0 μB, which isn't counted, since a carrier is in a band or a wide orbital there, which gains too much by exchange with itself in so small a cell.", "With r²SCAN, VASP also relaxed the states that are stable or nearly so in a larger supercell, of 128 atoms whose images lie 16.1 Å apart, and corrected them likewise. That changed their energies by +0.08 eV at +2, +0.07 eV at +1 and +0.10 eV at 0. In that cell they and the perfect crystal were last relaxed with four k-points in place of one, which by itself changed their energies by up to 0.07 eV, except that a state with a trapped or a widely spread carrier kept one, and takes that change from a state without it. HSE06 wasn't run in that cell, and its energies at those charges are given the same changes. Any other charge takes the change of the nearest one that was repeated.", "As the Fermi level rises through the gap, the defect's charge goes from +1 to 0. (+1/0) lies 0.07 eV above the valence-band top and 0.69 eV below the conduction-band bottom. No negative state was found to be stable in the gap.", "Counting from the valence-band top, the study from r²SCAN's energies, in the same gap, has no level in the gap.", "At a charge of +1, with one unpaired electron and 56% of the atoms' spin on one Ni, it has 6 Ge at 2.40 to 2.44 Å. At a charge of 0, it has 6 Ge at 2.39 to 2.43 Å.", "In HSE06 some of the charge is in a band at a charge of +3, so that state is left out.", "The defect's own relaxation in HSE06 gained 0.01 eV at +4, 0.01 eV at +2, 0.02 eV at +1 and 0.00 eV at 0.", "Where Ni has a partly filled d or f shell, its levels are less sure, since its starting structures and spins come from semilocal functionals, and a hybrid too can misplace such a shell. No run was made at a negative charge, since the search stops where PBEsol shows no level of the defect's own for more electrons, so such a state isn't ruled out.", "The level (+1/0) lies so near the valence-band top that the charge +1 may not be stable."], "on DD-RSH-CAM": ["Our DFT code then relaxed the perfect cell and six of the defect's structures in DD-RSH-CAM, on the same lattice. The perfect cell's atoms hardly moved. The valence-band top is the perfect cell's highest level, moved by DD-RSH-CAM's step from its k-point to the true top, and the gap of 0.7 eV is DD-RSH-CAM's by our DFT code. DD-RSH-CAM's share of exact exchange falls from 100% at short range to 6% at long range, which is the inverse of the crystal's electronic permittivity, and is half way between at 0.4 Å.", "At each structure's end our DFT code searched for a lower electronic state, with the net spin free. The atoms were held in that search, so it can miss a state that is lower only once they have moved. At a charge of +4 it found a state 1.20 eV lower, with a net moment of 2.0 μB, which isn't counted, since a carrier is in a band or a wide orbital there, which gains too much by exchange with itself in so small a cell. At a charge of 0 it found a state 0.08 eV lower, with a net moment of 2.0 μB, which isn't counted, since a carrier is in a band or a wide orbital there, which gains too much by exchange with itself in so small a cell.", "With r²SCAN, VASP also relaxed the states that are stable or nearly so in a larger supercell, of 128 atoms whose images lie 16.1 Å apart, and corrected them likewise. That changed their energies by +0.08 eV at +2, +0.07 eV at +1 and +0.10 eV at 0. In that cell they and the perfect crystal were last relaxed with four k-points in place of one, which by itself changed their energies by up to 0.07 eV, except that a state with a trapped or a widely spread carrier kept one, and takes that change from a state without it. DD-RSH-CAM wasn't run in that cell, and its energies at those charges are given the same changes. Any other charge takes the change of the nearest one that was repeated.", "As the Fermi level rises through the gap, the defect's charge goes from +1 to 0. (+1/0) isn't settled: at a charge of 0, a further electron may well be held like the one before it, but this method can't show by how much. It isn't known whether the defect can turn negative.", "Counting from the valence-band top, the study from r²SCAN's energies, in HSE06's gap of 0.8 eV, has no level in the gap.", "At a charge of +1, with one unpaired electron and 86% of the atoms' spin on one Ni, it has 6 Ge at 2.42 to 2.48 Å.", "In DD-RSH-CAM some of the charge is in a band at a charge of +3, so that state is left out.", "The defect's own relaxation in DD-RSH-CAM gained 0.10 eV at +4, 0.19 eV at +2, 0.12 eV at +1 and 0.01 eV at 0.", "Where Ni has a partly filled d or f shell, its levels are less sure, since its starting structures and spins come from semilocal functionals, and a hybrid too can misplace such a shell.", "These further numbers aren't settled. By DD-RSH-CAM's own states, at +4, +3, +2, +1 and 0, (+1/0) lies 0.33 eV inside the conduction band."]}, "run_times": ["HSE06 single point, with a search for lower states, in our DFT code (54 atoms): 15 s on one H200.", "HSE06 relaxation, with a search for lower states, in our DFT code, 2 runs (54 to 55 atoms): 12 to 27 s each on one H100.", "HSE06 band edges of the host in our DFT code (2 atoms): 5 s on 16 vCPUs (AMD EPYC).", "HSE06 relaxation, with a search for lower states, in our DFT code, 5 runs (55 atoms): 20 to 36 s each on one H200.", "DD-RSH-CAM single point, with a search for lower states, in our DFT code (54 atoms): 23 s on one H100.", "DD-RSH-CAM relaxation, with a search for lower states, in our DFT code, 5 runs (54 to 55 atoms): 14 to 177 s each on one H200.", "DD-RSH-CAM band edges of the host in our DFT code (2 atoms): 5 s on 16 vCPUs (AMD EPYC).", "DD-RSH-CAM relaxation, with a search for lower states, in our DFT code (55 atoms): 3,932 s on 8 vCPUs (AMD EPYC).", "DD-RSH-CAM relaxation, with a search for lower states, in our DFT code (55 atoms): 96 s on one H100.", "HSE06 single point of a reference in our DFT code (1 atoms): 94 s on 8 vCPUs (AMD EPYC).", "r²SCAN single point, with a search for lower states, in our DFT code, 2 runs (54 to 55 atoms): 45 to 58 s each on 8 vCPUs (AMD EPYC).", "r²SCAN single point of a reference in our DFT code (1 atoms): 4 s on 8 vCPUs (AMD EPYC)."]}